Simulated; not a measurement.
{"formula": "SrPd3Bi3", "space_group": "P6_3/m", "property": "plasma frequency and Fermi velocity", "method": {"name": "r²SCAN+rVV10", "program": "The DFT code and BoltzTraP2 26.3.1", "known_error": "In our tests on 28 metals, its plasma frequencies missed the measured ones by 13% in the median and were mostly too high, most of all in the magnets Fe and FeSn, at 1.7 and 2.6 times the measured."}, "notes": ["BoltzTraP2 interpolated the bands from 1360 irreducible k-points. The sums over the Fermi surface are at 300 K, without spin–orbit coupling. The plasma frequency is Drude's, unscreened. All electrons are taken to have one mean free path λ, which isn't calculated. Correlations that make electrons heavier are left out."], "structure": {"cell": {"a": 9.22, "c": 4.75}, "sites": [["Sr", "2c", "1/3", "2/3", 0.25], ["Pd", "6h", 0.4538, 0.062, 0.25], ["Bi", "6h", 0.2999, 0.262, 0.25]], "relaxed_in": "r²SCAN+rVV10", "starting_structure": "a calculated one from the Alexandria database"}, "values": {"plasma_frequency_eV": 3.05, "rms_fermi_velocity_1e5_m_per_s": 4.04, "resistivity_times_mean_free_path_1e-16_ohm_m2": 22.7, "lowest_plasma_frequency_eV": 2.54, "highest_plasma_frequency_eV": 3.88, "resistivity_times_mean_free_path_along_best_axis_1e-16_ohm_m2": 14.9, "resistivity_times_mean_free_path_along_worst_axis_1e-16_ohm_m2": 30.6}, "ground_state": {"method": "r²SCAN+rVV10", "program": "dft", "energy_above_hull_meV_per_atom": 79, "magnetic_order": "none"}, "notes_on_the_results": {"notes": ["The plasma frequency is 2.54 eV in the ab plane and 3.88 along c, with a root mean square of 3.05. On their own k-mesh, these sums have 0.54 states per eV and atom at the Fermi level.", "The resistivity times λ is 30.6 × 10⁻¹⁶ Ω m² in the ab plane and 14.9 along c, with a harmonic mean of 22.7."]}, "run_times": {"this_property": ["r²SCAN+rVV10 single point with band energies, 10 runs (14 atoms, 225 k-points): from 9 s (bands at 30 k-points) to 40 s (bands at 680 k-points) on 16 vCPUs, summing to 3.9 min.", "BoltzTraP2, band interpolation and Boltzmann transport, 5 runs (14 atoms, 7 bands): from 2 s (72 irreducible k-points) to 10 s (1,360 irreducible k-points) on 4 vCPUs (Intel Xeon), summing to 21 s.", "Together these used 64 vCPU-minutes."]}}